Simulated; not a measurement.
{"material": "amorphous Si₃₈C₃₂N₃₀ at 2.370 g/cm³", "family": "covalent amorphous films", "design": {"base": "Si", "second": "N", "second_percent": 30, "third": "C", "third_percent": 32, "fourth": null, "fourth_percent": 0, "packing": 81}, "nominal_atomic_percent": {"C": 32.0, "N": 30.0, "Si": 38.0}, "method": "One cell of this glass, which learned potentials quenched from the melt and DFT then relaxed. One cell's values scatter about the glass's. Springs hindered gas molecules from forming while it was hot, and where there is Si they also hinder any O from bonding to C or H. The density is an input. So fast a quench leaves far more dangling bonds than a real film has, and the composition may really crystallise or unmix. VASP then calculated the cells in r²SCAN+rVV10 at one k-point, without spin. A cell counts as relaxed if no force is over 0.15 eV/Å. A learned potential proposes how the ions follow a strain or a field, and directions in which it slides are pinned. That can leave one cell's modulus a fifth too high. The moduli are Voigt's averages, an upper bound. Neighbours are counted within 0.4 Å of the sum of their covalent radii but not across four-membered rings, and their means are over the atoms other than hydrogen. The mean bond length averages each kind of bond's median, and leaves out bonds to hydrogen. The formation energy is from the elements' crystals and molecules, whose runs had their own cutoff and k-meshes, with no correction. The electrons' responses are plain r²SCAN's. The spectrum is of independent electrons on a finer mesh, with the empty bands raised by HSE06's shift. The index is at 633 nm, from ε∞ in a finite field, with that spectrum's dispersion. A defect's absorption can pull a cell's index below √ε∞.", "check_against_measurements": {"summary": "Against measurements on deposited films, at their measured densities, this method's mean error, and its root-mean-square error in a change, were: Young's modulus 15% high and 31% (9 cases, and 4 with no value); index 31% high and 76% (10 cases, and 7 with no value); dielectric constant κ 4% low and 23% (13 cases, and 1 with no value). Over amorphous materials of all sorts, they were 1% high and 2% for 50 bond lengths, and 1% high and 13% for 53 coordination numbers. The index did no better than predicting no change. No formation energy or thermal conductivity was compared.", "properties": {"Young's modulus": {"bar": "missed, with an error in a change of 31%, against a bar of 22% and 143% for predicting no change", "least_change_taken_as_resolved": "37%"}, "dielectric constant κ": {"bar": "missed, with an error in a change of 23%, against a bar of 15% and 40% for predicting no change", "least_change_taken_as_resolved": "27%"}, "mean bond length": {"bar": "missed, with an error in a change of 2.7% among films, against a bar of 2% and 22% for predicting no change", "least_change_taken_as_resolved": "4%"}, "mean coordination number": {"bar": "missed, with an error in a change of 13% (15% among films), against a bar of 10% and 69% for predicting no change", "least_change_taken_as_resolved": "17%"}}, "failed": {"refractive index": "an error in a change of 76%, against a bar of 3.5% and 18% for predicting no change"}}, "atoms_in_the_cell": {"C": 32, "N": 30, "Si": 38}, "density_g_per_cm3": 2.37, "youngs_modulus_gpa": 173.572, "mean_coordination": 3.34, "mean_bond_length_angstrom": 1.767, "formation_energy_ev_per_atom": -0.206, "pressure_gpa": -3.95, "bulk_modulus_gpa": 116.302, "shear_modulus_gpa": 69.358, "failures": [], "structure_from_the_learned_potential": {"cubic_cell_side_angstrom": 10.946, "positions_angstrom": {"C": [[7.584, 7.517, 2.632], [10.787, 0.946, 6.787], [4.399, 4.12, 8.793], [9.869, 6.472, 7.535], [7.141, 0.323, 4.5], [3.413, 7.146, 6.583], [6.086, 8.017, 7.612], [5.493, 10.522, 1.901], [2.701, 1.562, 8.543], [2.735, 6.116, 0.096], [5.64, 4.375, 8.855], [10.299, 0.362, 10.782], [5.026, 9.313, 1.724], [9.755, 2.904, 5.578], [7.746, 8.839, 3.439], [7.167, 5.8, 7.03], [10.833, 10.794, 7.851], [0.098, 10.921, 2.853], [0.407, 3.799, 8.325], [10.218, 2.232, 6.762], [6.946, 6.867, 7.885], [2.956, 4.983, 2.398], [3.251, 4.251, 3.481], [0.1, 10.429, 4.111], [2.731, 5.478, 1.268], [1.442, 4.479, 8.736], [2.136, 1.022, 9.726], [4.678, 8.061, 1.537], [10.398, 6.394, 6.446], [9.161, 1.153, 10.299], [7.435, 4.634, 6.616], [10.357, 3.009, 8.039]], "N": [[4.553, 1.89, 4.393], [2.148, 10.575, 6.162], [9.355, 5.34, 1.667], [3.625, 8.174, 9.343], [10.777, 2.957, 2.574], [3.069, 3.583, 6.383], [5.831, 2.309, 6.53], [5.28, 2.546, 1.916], [5.701, 6.567, 10.82], [1.313, 2.006, 4.412], [6.533, 1.102, 10.708], [2.546, 1.782, 1.955], [7.727, 2.549, 8.693], [7.572, 10.628, 8.129], [4.581, 10.093, 7.411], [8.354, 0.086, 1.757], [9.89, 3.812, 10.73], [0.816, 4.83, 4.662], [9.261, 8.613, 9.176], [7.049, 3.224, 4.141], [9.991, 8.735, 1.204], [10.369, 7.599, 3.982], [3.03, 6.276, 5.889], [6.597, 5.198, 2.268], [10.78, 6.582, 10.435], [8.972, 5.22, 4.227], [8.012, 2.873, 1.553], [8.237, 5.948, 9.944], [0.944, 9.155, 10.058], [9.055, 9.317, 6.153]], "Si": [[8.318, 3.914, 5.129], [3.38, 0.417, 7.109], [8.666, 7.079, 8.706], [9.32, 8.148, 2.668], [3.884, 2.564, 2.986], [9.955, 10.48, 1.401], [1.895, 8.207, 8.95], [0.944, 0.604, 5.351], [7.137, 10.491, 2.86], [9.589, 3.601, 1.504], [7.592, 9.675, 5.194], [0.641, 10.846, 9.633], [5.226, 1.117, 0.844], [9.559, 5.484, 10.914], [4.403, 8.394, 7.842], [2.996, 1.407, 0.32], [7.967, 1.37, 0.741], [9.177, 9.861, 7.859], [10.49, 8.942, 5.182], [9.312, 2.773, 9.479], [6.656, 3.479, 2.442], [10.464, 6.01, 4.704], [6.327, 9.751, 7.212], [0.078, 3.246, 4.329], [6.568, 5.865, 9.574], [1.095, 9.432, 6.981], [0.987, 1.641, 2.72], [10.449, 8.318, 10.512], [4.135, 2.223, 6.009], [6.125, 6.8, 1.609], [4.119, 7.326, 10.824], [2.497, 4.664, 5.133], [6.284, 1.834, 4.853], [1.376, 6.083, 9.736], [2.846, 3.411, 8.148], [6.646, 3.288, 7.645], [8.146, 5.801, 2.813], [7.562, 0.928, 9.302]]}}, "structure_relaxed_by_dft": {"cubic_cell_side_angstrom": 10.946, "positions_angstrom": {"C": [[7.577, 7.491, 2.646], [10.741, 0.934, 6.807], [4.06, 4.603, 9.3], [9.937, 6.473, 7.535], [7.001, 0.206, 4.583], [3.416, 7.24, 6.448], [6.143, 8.12, 7.532], [5.383, 10.386, 1.86], [2.674, 1.626, 8.546], [3.277, 5.548, 10.437], [5.401, 4.515, 8.97], [10.263, 0.375, 10.832], [4.913, 9.171, 1.671], [9.745, 2.93, 5.595], [7.756, 8.801, 3.442], [7.129, 5.835, 7.078], [10.827, 10.814, 7.904], [0.062, 10.909, 2.88], [0.231, 3.888, 8.213], [10.154, 2.199, 6.773], [7.022, 6.987, 7.839], [3.162, 4.773, 2.055], [3.349, 4.264, 3.347], [0.075, 10.409, 4.153], [3.154, 4.92, 0.808], [1.296, 4.542, 8.58], [2.162, 1.137, 9.771], [4.53, 7.908, 1.504], [10.407, 6.381, 6.419], [9.105, 1.159, 10.318], [7.341, 4.65, 6.67], [10.271, 2.967, 8.034]], "N": [[4.531, 1.874, 4.466], [2.125, 10.582, 6.192], [9.37, 5.352, 1.666], [3.707, 8.152, 9.284], [10.793, 2.946, 2.595], [3.109, 3.691, 6.372], [5.779, 2.311, 6.613], [5.34, 2.421, 1.999], [5.926, 6.706, 10.798], [1.295, 1.989, 4.454], [6.486, 1.084, 10.74], [2.575, 1.721, 2.042], [7.635, 2.661, 8.787], [7.579, 10.713, 8.119], [4.544, 10.171, 7.435], [8.263, 0.088, 1.811], [9.957, 3.799, 10.76], [0.827, 4.835, 4.604], [9.312, 8.625, 9.193], [7.049, 3.171, 4.196], [9.961, 8.745, 1.193], [10.351, 7.584, 3.992], [3.027, 6.359, 5.774], [6.59, 5.166, 2.267], [10.923, 6.588, 10.476], [8.947, 5.206, 4.24], [8.031, 2.887, 1.578], [8.352, 5.908, 9.874], [1.011, 9.2, 10.086], [9.023, 9.277, 6.213]], "Si": [[8.305, 3.911, 5.186], [3.296, 0.485, 7.148], [8.732, 7.1, 8.681], [9.325, 8.112, 2.649], [3.913, 2.553, 3.028], [9.898, 10.494, 1.45], [1.947, 8.246, 8.975], [0.9, 0.592, 5.372], [7.023, 10.399, 2.84], [9.621, 3.601, 1.529], [7.691, 9.602, 5.146], [0.632, 10.907, 9.691], [5.167, 1.06, 0.87], [9.659, 5.483, 10.913], [4.402, 8.435, 7.748], [2.979, 1.663, 0.366], [7.928, 1.385, 0.771], [9.188, 9.885, 7.908], [10.481, 8.926, 5.186], [9.287, 2.79, 9.532], [6.659, 3.44, 2.483], [10.463, 5.98, 4.68], [6.275, 9.893, 7.342], [0.074, 3.241, 4.346], [6.651, 5.819, 9.589], [1.078, 9.446, 7.012], [0.993, 1.613, 2.758], [10.516, 8.34, 10.535], [4.089, 2.274, 6.055], [6.135, 6.779, 1.616], [4.26, 7.198, 10.703], [2.542, 4.676, 4.965], [6.238, 1.826, 4.931], [1.467, 6.069, 9.609], [2.821, 3.546, 8.191], [6.439, 3.385, 7.782], [8.148, 5.783, 2.821], [7.522, 0.999, 9.34]]}}, "run_times": ["melt and quenches on learned NEPs in LAMMPS, and an anneal on PET-MAD-S 1.6, 6 runs (100 atoms): 4,368 to 4,687 s each on 4 vCPUs (AMD EPYC).", "r²SCAN+rVV10 relaxation in VASP, 6 runs (100 atoms): 559 to 1,169 s each on 16 vCPUs (AMD EPYC).", "r²SCAN response to a field in VASP, with no result, 2 runs: 50 to 104 s each on 16 vCPUs (AMD EPYC, Intel Xeon).", "r²SCAN+rVV10 elastic constants in VASP, 6 runs (100 atoms): 763 to 1,406 s each on 16 vCPUs (AMD EPYC, Intel Xeon).", "HSE06 levels in VASP, 4 runs (100 atoms): 102 to 813 s each on 16 vCPUs (AMD EPYC).", "r²SCAN optical spectrum in VASP, 4 runs (100 atoms): 353 to 846 s each on 16 vCPUs (AMD EPYC, Intel Xeon).", "r²SCAN response to a field in VASP, 2 runs (100 atoms): 1,037 to 2,872 s each on 16 vCPUs (AMD EPYC, Intel Xeon).", "a step, with no result, 2 runs: 5,781 to 14,867 s each on 16 vCPUs (AMD EPYC, Intel Xeon).", "r²SCAN+rVV10 force constants in VASP, 2 runs (100 atoms): 518 to 855 s each on 16 vCPUs (AMD EPYC, Intel Xeon)."]}